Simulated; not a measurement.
{"formula": "Bi4Ti3O12", "space_group": "Aea2", "property": "Bader charges", "method": {"name": "r²SCAN, with Bader's analysis of the density", "program": "our DFT code", "known_error": "In our tests on over 100 crystals, our DFT code's and VASP's mean charges of an element differed by 0.01 e in the median, and by about 0.3 e at most, in perchlorates, where our DFT code's match a calculation with all the electrons."}, "notes": ["Sites are numbered by element in the order of the structure's list, and are given only where an element's atoms differ by 0.05 e or more.", "A Bader charge is not an oxidation state: in a salt it's usually smaller, and in an alloy it also counts how the atoms share the space.", "Our own script averages the atoms' charges, and gives any maximum of the density on a bond between two like atoms of a non-metal or metalloid to those atoms.", "The values leave out spin–orbit coupling.", "The remaining notes are on the crystal's structure and ground state.", "A crystal with this formula and space group has been made, but this one began from another, predicted structure, and needn't have the same arrangement of atoms.", "With spin–orbit coupling a gap in r²SCAN is usually too narrow, so it needn't be nearer the real one than the gap without."], "caution": "The crystal's structure or ground state is in some doubt; see the notes after the results.", "values": {"mean_charges_e": {"Bi": 1.98, "Ti": 2.31, "O": -1.24}, "charges_of_unlike_sites_e": {"O1": -1.24, "O2": -1.28, "O3": -1.26, "O4": -1.25, "O5": -1.18, "O6": -1.22}, "mean_basin_volumes_Å3": {"Bi": 18.4, "Ti": 7.0, "O": 12.9}}, "structure": {"cell": {"a": 33.125, "b": 5.444, "c": 5.53}, "sites": [["Bi", "8b", 0.0666, 0.0441, 0], ["Bi", "8b", 0.2118, 0.5064, 0.4657], ["Ti", "4a", 0, 0, 0.5583], ["Ti", "8b", 0.1281, 0.0224, 0.5563], ["O", "8b", 0.0044, 0.2405, 0.8503], ["O", "8b", 0.0589, 0.4882, 0.1072], ["O", "8b", 0.1158, 0.2561, 0.8342], ["O", "8b", 0.1177, 0.2716, 0.3359], ["O", "8b", 0.1814, 0.018, 0.5745], ["O", "8b", 0.2499, 0.2591, 0.259]], "relaxed_in": "r²SCAN", "starting_structure": "a calculated one from the Alexandria database"}, "ground_state": {"method": "r²SCAN", "program": "our DFT code", "energy_above_hull_meV_per_atom": 14, "magnetic_order": "none"}, "notes_on_the_results": {"notes": ["The remaining notes are on the crystal's structure and ground state.", "The crystal lies 14 meV per atom above another structure of this formula, one from the Materials Project in space group Pc.", "The ground state's band edges weren't searched for again with spin–orbit coupling, so its gap with that may be too wide.", "Without spin–orbit coupling, a wide gap in r²SCAN of an oxide of Bi is typically within about 10% of the measured edge of absorption."]}, "run_times": {"this_property": ["Our DFT code, r²SCAN single point with Bader charges (38 atoms, 100 k-points): 46 s on 16 vCPUs (AMD EPYC)."]}}